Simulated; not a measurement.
{"molecule": "HfF4(C2H4)", "what": "How (ethylene)tetrafluorohafnium ionises, takes up an electron and breaks into ions, in the gas", "formula": "C2H4F4Hf", "ligands": {"C2H4": "ethylene"}, "about": "Each species is calculated as one molecule in vacuum, in its lowest form found. Molecules are chosen to fill series, and some have never been made.", "series": ["The ions of MF4(C2H4), in the gas", "The ions of HfF4L (L neutral), in the gas", "Ions by the loss of F from MF4(C2H4), in the gas", "Ions by the loss of F from HfF4L (L neutral), in the gas", "Ions by the loss of C2H4 from MF4(C2H4), in the gas", "Ions by the loss of L from HfF4L (L neutral), in the gas"], "method": {"program": "PySCF 2.15.1, with density fitting. Our own code converges most of its orbitals, by direct minimisation, moves the atoms, and does some of its sums in a faster order.", "structures": "Relaxed in ωB97X-D3(BJ) and def2-TZVP (def2-SVP on C and H past 12 atoms), with core potentials beyond Kr, and with diffuse s and p functions for an anion. Differences of its forces gave the harmonic vibrations. Hirshfeld's charges and spins rest on spherical, spin-restricted Hartree–Fock atoms in their ground configurations, with fractional fillings.", "search": "A neutral's shapes, conformers and spins were searched with the learned potential OrbMol-v2, and then with DFT. Each ion was relaxed in its likely spins, first in def2-SVP, from the neutral's structure, from forms that the potential proposed and, with up to 8 atoms, from stretched and bent ones. It's the lowest form that any start reached, even if its bonds changed. Other isomers weren't searched for, and may lie lower.", "energies": "Differences of single points on those structures, with all electrons and scalar relativity (X2C), in x2c-TZVPPall with diffuse s, p and d functions (on H, x2c-TZVPall with a diffuse s). Each electronic state is the lowest found in ωB97X-D3(BJ), and the other methods start from it. Open shells are unrestricted, and so is a singlet where that was found to lower it. The main method is ωB97M-V, whose VV10 term is added after convergence, and B2GP-PLYP is a double hybrid. Each species has the spin that is lowest in ωB97M-V, unless all three other functionals put another lower. PBE0, and r²SCAN more so, tend to spread a hole or an extra electron too widely, which makes such ions too stable. An anion counts only if it holds its electron, in ωB97M-V and at its own structure, since the energy of one that doesn't depends on the basis.", "CCSD(T)": "On BHandHLYP's determinant of the same state, in x2c-QZVPPall with diffuse s to f functions (on H, x2c-TZVPPall with diffuse s and p). The empty orbitals are cut to the natural ones with fillings over about 10⁻⁴, and MP2 adds the rest. The valence is correlated, with the outer core of groups 1 to 12 and the filled d shell of groups 13 and 14. It isn't extrapolated to a complete basis.", "shared_terms": "Every method's value includes the same spin–orbit shift, from two-component X2C with Boettger's screening, in a split-valence basis, with 30% exact and 70% non-collinear Slater exchange, whose spin part is scaled where a transition metal's spin would otherwise change. In tests that scaling itself lowered a state by up to 0.14 eV (2% of an ionisation energy), and which states had it isn't recorded. The shift can also miss much of a degenerate level's lowering, which matters most in small radicals of heavy metals. Adiabatic values and thresholds are for 0 K, with the same unscaled zero-point energies. Vertical ones have none. An affinity is positive where the anion lies below the neutral.", "neutrals_whose_search_was_refined_in_PBE0-D3(BJ)_in_dft": ["HfF4(C2H4)", "HfF4", "C2H4"]}, "checks_against_measurements": ["On 24 measured vertical ionisation energies of transition metals' compounds (d⁰ and d¹⁰ halides and oxides, metallocenes and two carbonyls), ωB97M-V is off by a mean of 0.22 eV (2.3%), which passes the limit of 5% that was set beforehand, as do its trends. It had no case like this one, so this counts as unchecked.", "On 23 measured adiabatic ionisation energies of transition metals' compounds (small oxides, carbonyls, Cp compounds and three monofluorides), ωB97M-V is off by a mean of 0.22 eV (2.9%), which passes the limit of 5% that was set beforehand, as do its trends. It had no case like this one, so this counts as unchecked.", "On 36 measured adiabatic electron affinities of transition metals' compounds (mostly oxides and carbonyls, with only two halides), ωB97M-V is off by a mean of 0.20 eV (9.8%), which passes the limit of 12% that was set beforehand, as do its trends. It had no case like this one, so this counts as unchecked.", "On 14 measured vertical detachment energies (two thirds of them of metal halides' closed-shell anions), ωB97M-V is off by a mean of 0.13 eV (2.7%), but that is too few to judge. It gave no value for 1 more. Its mean signed error is -2.0%, and its largest is 0.22 eV. Its differences between related molecules are 17% off, and 5 of the 5 that are clearly not zero have the right sign. The other methods' mean errors are PBE0-D3(BJ) 11.1% on 14, r²SCAN-D4 15.0% on 14, B2GP-PLYP-D3(BJ) 5.4% on 14, CCSD(T) 1.2% on 14.", "On 16 measured thresholds of dissociative ionisation (of halomethanes, three hydrides and three carbonyls), ωB97M-V is off by a mean of 0.25 eV (2.1%), which passes the limit of 3% that was set beforehand, as do its trends. It had no case like this one, so this counts as unchecked.", "Vertical affinities and the other thresholds have no check of their own."], "check_of_the_search": "120 of these molecules, of up to 25 atoms, were drawn at random and calculated again from other starts, with twice the search. Of 63 main-group ones, 59 kept their ionisation energies and adiabatic affinity within 0.05 eV (about 0.5% of an ionisation energy), and in 1 a value changed by over 0.2 eV or only one search found the ion. Of 57 with a transition metal, 54 kept their ionisation energies and adiabatic affinity within 0.05 eV (about 0.5% of an ionisation energy), and in none a value changed by over 0.2 eV or only one search found the ion.", "check_in_a_second_code": "Psi4 1.11 repeated ωB97M-V's single points for 56 small molecules drawn at random, from its own first guess and with no search for the electronic state. Of 99 adiabatic ionisation energies and affinities, 88 agree within 0.02 eV (about 0.2% of an ionisation energy, or 1% of an affinity), and 9 differ by over 0.1 eV. In 8 of those Psi4's total energies are the higher, as they would be if it stopped in a higher state. The median difference is 0.3 meV. ", "ionisation": {"vertical_ionisation_energy": {"eV": {"ωB97M-V": 11.71, "PBE0-D3(BJ)": 11.56, "r²SCAN-D4": 11.32, "B2GP-PLYP-D3(BJ)": 11.76, "CCSD(T)": 11.96}, "agreement": "They agree on its sign, and span 0.64 eV (5% of ωB97M-V's).", "of_which_eV": {"spin–orbit": 0.0}}, "adiabatic_ionisation_energy": {"the_ion_is": "loosely held pieces", "eV": {"ωB97M-V": 10.19, "PBE0-D3(BJ)": 10.1, "r²SCAN-D4": 10.05, "B2GP-PLYP-D3(BJ)": 10.24, "CCSD(T)": 10.38}, "agreement": "They agree on its sign, and span 0.33 eV (3% of ωB97M-V's).", "of_which_eV": {"zero-point": -0.06, "spin–orbit": 0.0}}, "the_ion's_relaxation_from_the_neutral's_structure_in_ωB97M-V_eV": -1.46, "the_orbital_that_is_emptied_in_ωB97M-V": {"percent_on": {"C 2p": 83, "F 2p": 12, "beyond the free atoms' filled and partly filled shells": 4}, "rms_radius_Å": 1.6, "without_that_electron_it_is_a": "doublet"}, "notes": ["HfF4(C2H4)⁺ has 2 stretched or broken Hf–C bonds (4.10, 4.56 Å). Without the long bonds, its pieces are HfF4 (Hirshfeld charge +0.23) and C2H4 (Hirshfeld charge +0.78).", "A spectrum is unlikely to show the adiabatic value, since that form is so unlike the neutral, and a barrier may lie between them."]}, "attachment": {"adiabatic_electron_affinity": {"eV": {"ωB97M-V": 1.17, "PBE0-D3(BJ)": 1.25, "r²SCAN-D4": 1.28, "B2GP-PLYP-D3(BJ)": 1.16, "CCSD(T)": 1.16}, "agreement": "They agree on its sign, and span 0.12 eV (10% of ωB97M-V's).", "of_which_eV": {"zero-point": 0.09, "spin–orbit": -0.03}}, "anion's_vertical_detachment_energy": {"eV": {"ωB97M-V": 2.69, "PBE0-D3(BJ)": 2.79, "r²SCAN-D4": 2.74, "B2GP-PLYP-D3(BJ)": 2.66, "CCSD(T)": 2.61}, "agreement": "They agree on its sign, and span 0.18 eV (7% of ωB97M-V's).", "of_which_eV": {"spin–orbit": 0.0}}, "the_extra_electron's_orbital_in_the_relaxed_anion_in_ωB97M-V": {"percent_on": {"C 2p": 72, "Hf 5d": 15, "F 2p": 4, "beyond the free atoms' filled and partly filled shells": 5}, "rms_radius_Å": 1.7, "without_that_electron_it_is_a": "singlet"}, "notes": ["At the neutral's structure, HfF4(C2H4)⁻ isn't bound in these calculations, so no vertical affinity is given.", "With its dipole of 3.3 D in ωB97M-V, the neutral may hold an electron very weakly at its own structure, farther out than these bases reach."]}, "breaking": {"a_threshold_is": "The least energy that an electron has to bring, for two parts at rest in their lowest forms. An ion can appear later than that, since no barrier or rate of breaking is calculated, and attachment happens only at the molecule's resonances, which aren't calculated either. A negative threshold means that the step gives out energy. To break a bond into neutrals or an ion pair, an electron usually has to excite the molecule first, which can take several eV more than the energy given. Only the breaks that are listed were calculated, and another, such as one within a ligand or the loss of H2 or HX, may need less.", "breaks": [{"parts": [{"species": "HfF3(C2H4)", "name": "(ethylene)trifluorohafnium", "spins": {"HfF3(C2H4)": "doublet", "HfF3(C2H4)⁺": "singlet", "HfF3(C2H4)⁻": "singlet"}, "in_ωB97M-V_eV": {"adiabatic ionisation energy": 7.09, "adiabatic electron affinity": 1.91}}, {"species": "F", "name": "fluorine atom", "spins": {"F": "doublet", "F⁺": "triplet", "F⁻": "singlet"}, "in_ωB97M-V_eV": {"adiabatic ionisation energy": 17.43, "adiabatic electron affinity": 3.34}}], "thresholds": [{"bond dissociation energy at 0 K": "HfF4(C2H4) → HfF3(C2H4) + F", "eV": {"ωB97M-V": 6.12, "PBE0-D3(BJ)": 5.81, "r²SCAN-D4": 5.96, "B2GP-PLYP-D3(BJ)": 6.13, "CCSD(T)": 6.22}, "agreement": "They agree on its sign, and span 0.41 eV (7% of ωB97M-V's).", "of_which_eV": {"zero-point": -0.12, "spin–orbit": 0.0}}, {"dissociative ionisation": "e⁻ + HfF4(C2H4) → HfF3(C2H4)⁺ + F + 2 e⁻", "eV": {"ωB97M-V": 13.21, "PBE0-D3(BJ)": 13.05, "r²SCAN-D4": 13.22, "B2GP-PLYP-D3(BJ)": 13.21, "CCSD(T)": 13.28}, "agreement": "They agree on its sign, and span 0.23 eV (2% of ωB97M-V's).", "of_which_eV": {"zero-point": -0.07, "spin–orbit": -0.01}, "dissociation_energy_of_HfF4(C2H4)⁺_into_these_in_ωB97M-V_eV": 3.02}, {"dissociative ionisation": "e⁻ + HfF4(C2H4) → HfF3(C2H4) + F⁺ + 2 e⁻", "eV": {"ωB97M-V": 23.55, "PBE0-D3(BJ)": 23.24, "r²SCAN-D4": 23.48, "B2GP-PLYP-D3(BJ)": 23.5, "CCSD(T)": 23.55}, "agreement": "They agree on its sign, and span 0.31 eV (1% of ωB97M-V's).", "of_which_eV": {"zero-point": -0.12, "spin–orbit": 0.0}, "dissociation_energy_of_HfF4(C2H4)⁺_into_these_in_ωB97M-V_eV": 13.36}, {"dissociative attachment": "e⁻ + HfF4(C2H4) → HfF3(C2H4)⁻ + F", "eV": {"ωB97M-V": 4.22, "PBE0-D3(BJ)": 4.05, "r²SCAN-D4": 4.27, "B2GP-PLYP-D3(BJ)": 4.28, "CCSD(T)": 4.27}, "agreement": "They agree on its sign, and span 0.23 eV (5% of ωB97M-V's).", "of_which_eV": {"zero-point": -0.17, "spin–orbit": 0.01}, "dissociation_energy_of_HfF4(C2H4)⁻_into_these_in_ωB97M-V_eV": 5.39}, {"dissociative attachment": "e⁻ + HfF4(C2H4) → HfF3(C2H4) + F⁻", "eV": {"ωB97M-V": 2.79, "PBE0-D3(BJ)": 2.59, "r²SCAN-D4": 2.67, "B2GP-PLYP-D3(BJ)": 2.78, "CCSD(T)": 2.88}, "agreement": "They agree on its sign, and span 0.29 eV (10% of ωB97M-V's).", "of_which_eV": {"zero-point": -0.12, "spin–orbit": 0.01}, "dissociation_energy_of_HfF4(C2H4)⁻_into_these_in_ωB97M-V_eV": 3.96}, {"ion pair": "e⁻ + HfF4(C2H4) → HfF3(C2H4)⁺ + F⁻ + e⁻", "eV": {"ωB97M-V": 9.88, "PBE0-D3(BJ)": 9.83, "r²SCAN-D4": 9.93, "B2GP-PLYP-D3(BJ)": 9.86, "CCSD(T)": 9.93}, "agreement": "They agree on its sign, and span 0.10 eV (1% of ωB97M-V's).", "of_which_eV": {"zero-point": -0.07, "spin–orbit": 0.0}}]}, {"parts": [{"species": "HfF4", "name": "hafnium tetrafluoride", "spins": {"HfF4": "singlet", "HfF4⁺": "doublet", "HfF4⁻": "doublet"}, "in_ωB97M-V_eV": {"adiabatic ionisation energy": 14.04, "adiabatic electron affinity": 0.38}}, {"species": "C2H4", "name": "ethylene", "spins": {"C2H4": "singlet", "C2H4⁺": "doublet"}, "in_ωB97M-V_eV": {"adiabatic ionisation energy": 10.23}, "notes": ["No form of C2H4⁻ was found that holds its electron and lies less than 1 eV above C2H4, in ωB97X-D3(BJ) and without zero-point energy."]}], "thresholds": [{"bond dissociation energy at 0 K": "HfF4(C2H4) → HfF4 + C2H4", "eV": {"ωB97M-V": 0.36, "PBE0-D3(BJ)": 0.32, "r²SCAN-D4": 0.36, "B2GP-PLYP-D3(BJ)": 0.38, "CCSD(T)": 0.32}, "agreement": "They agree on its sign, and span 0.06 eV (17% of ωB97M-V's).", "of_which_eV": {"zero-point": -0.07, "spin–orbit": 0.0}}, {"dissociative ionisation": "e⁻ + HfF4(C2H4) → HfF4⁺ + C2H4 + 2 e⁻", "eV": {"ωB97M-V": 14.4, "PBE0-D3(BJ)": 14.2, "r²SCAN-D4": 14.08, "B2GP-PLYP-D3(BJ)": 14.63, "CCSD(T)": 14.66}, "agreement": "They agree on its sign, and span 0.58 eV (4% of ωB97M-V's).", "of_which_eV": {"zero-point": -0.08, "spin–orbit": 0.03}, "dissociation_energy_of_HfF4(C2H4)⁺_into_these_in_ωB97M-V_eV": 4.21}, {"dissociative ionisation": "e⁻ + HfF4(C2H4) → HfF4 + C2H4⁺ + 2 e⁻", "eV": {"ωB97M-V": 10.6, "PBE0-D3(BJ)": 10.53, "r²SCAN-D4": 10.53, "B2GP-PLYP-D3(BJ)": 10.66, "CCSD(T)": 10.79}, "agreement": "They agree on its sign, and span 0.26 eV (2% of ωB97M-V's).", "of_which_eV": {"zero-point": -0.13, "spin–orbit": 0.0}, "dissociation_energy_of_HfF4(C2H4)⁺_into_these_in_ωB97M-V_eV": 0.41}, {"dissociative attachment": "e⁻ + HfF4(C2H4) → HfF4⁻ + C2H4", "eV": {"ωB97M-V": -0.02, "PBE0-D3(BJ)": -0.08, "r²SCAN-D4": -0.07, "B2GP-PLYP-D3(BJ)": -0.02, "CCSD(T)": -0.08}, "agreement": "They leave its sign open, as one is within 0.05 eV of zero, and span 0.06 eV.", "of_which_eV": {"zero-point": -0.11, "spin–orbit": 0.05}, "dissociation_energy_of_HfF4(C2H4)⁻_into_these_in_ωB97M-V_eV": 1.16}, {"ion pair": "e⁻ + HfF4(C2H4) → HfF4⁻ + C2H4⁺ + e⁻", "eV": {"ωB97M-V": 10.22, "PBE0-D3(BJ)": 10.13, "r²SCAN-D4": 10.1, "B2GP-PLYP-D3(BJ)": 10.25, "CCSD(T)": 10.38}, "agreement": "They agree on its sign, and span 0.28 eV (3% of ωB97M-V's).", "of_which_eV": {"zero-point": -0.17, "spin–orbit": 0.05}}]}], "notes": ["In ωB97M-V the lowest dissociative ionisation here is e⁻ + HfF4(C2H4) → HfF4 + C2H4⁺ + 2 e⁻, at 10.60 eV. It's the lowest in the other methods too.", "In ωB97M-V the lowest dissociative attachment here is e⁻ + HfF4(C2H4) → HfF4⁻ + C2H4, at -0.02 eV. It's the lowest in the other methods too."]}, "structures": [{"species": "HfF4(C2H4)", "spin": "singlet", "in_ωB97X-D3(BJ)": {"parts": [{"part": "Hf", "count": 1, "Hirshfeld_charge_e": 0.93}, {"part": "F", "count": 1, "distances_Å": {"Hf–F": 1.903}, "Hirshfeld_charge_e": -0.27}, {"part": "F", "count": 3, "distances_Å": {"Hf–F": 1.918}, "Hirshfeld_charge_e": -0.27}, {"part": "C2H4", "count": 1, "distances_Å": {"Hf–C": [2.942, 2.943]}, "Hirshfeld_charge_e": 0.16}], "angles_degrees": {"C2H4–Hf–F": [75, 80, 81, 177], "F–Hf–F": [101, 116, 117]}, "zero_point_energy_eV": 1.678, "atoms_Å": "Hf 0.000 0.000 0.000; F 1.700 0.023 -0.856; F -0.704 -1.678 -0.608; F -0.821 1.564 -0.747; F 0.516 0.105 1.847; C -2.513 0.625 1.395; C -2.441 -0.702 1.487; H -3.131 1.112 0.648; H -1.971 1.268 2.081; H -2.995 -1.352 0.820; H -1.835 -1.181 2.252"}}, {"species": "HfF4(C2H4)⁺", "spin": "doublet", "⟨S²⟩_in_ωB97M-V": 0.75, "starts_relaxed": {"by the learned potential": 24, "by DFT": 3}, "in_ωB97X-D3(BJ)": {"parts": [{"part": "Hf", "count": 1, "Hirshfeld_charge_e": 1.13, "Hirshfeld_spin": 0.01}, {"part": "F", "count": 3, "distances_Å": {"Hf–F": 1.884}, "Hirshfeld_charge_e": -0.24, "Hirshfeld_spin": 0.0}, {"part": "F", "count": 1, "distances_Å": {"Hf–F": 1.988}, "Hirshfeld_charge_e": -0.19, "Hirshfeld_spin": 0.08}, {"part": "C2H4", "count": 1, "distances_Å": {"Hf–C": [4.096, 4.564]}, "Hirshfeld_charge_e": 0.78, "Hirshfeld_spin": 0.91}], "angles_degrees": {"C2H4–Hf–F": [6, 100, 110], "F–Hf–F": [106, 107, 112]}, "zero_point_energy_eV": 1.617, "atoms_Å": "Hf 0.000 0.000 0.000; F 1.672 -0.361 -0.790; F -0.012 1.654 0.900; F -0.580 -1.414 1.099; F -1.295 0.135 -1.502; C -2.852 0.187 -2.933; C -2.035 0.223 -4.079; H -3.240 -0.755 -2.562; H -3.236 1.104 -2.500; H -1.706 -0.696 -4.553; H -1.714 1.171 -4.499"}}, {"species": "HfF4(C2H4)⁻", "spin": "doublet", "⟨S²⟩_in_ωB97M-V": 0.75, "starts_relaxed": {"by the learned potential": 24, "by DFT": 3}, "in_ωB97X-D3(BJ)": {"parts": [{"part": "Hf", "count": 1, "Hirshfeld_charge_e": 0.67, "Hirshfeld_spin": 0.22}, {"part": "F", "count": 2, "distances_Å": {"Hf–F": 1.969}, "Hirshfeld_charge_e": -0.34, "Hirshfeld_spin": 0.01}, {"part": "F", "count": 2, "distances_Å": {"Hf–F": 1.99}, "Hirshfeld_charge_e": -0.35, "Hirshfeld_spin": 0.01}, {"part": "C2H4", "count": 1, "distances_Å": {"Hf–C": [2.429, 2.436]}, "Hirshfeld_charge_e": -0.3, "Hirshfeld_spin": 0.74}], "angles_degrees": {"C2H4–Hf–F": [85, 123, 124], "F–Hf–F": [93, 113, 170]}, "zero_point_energy_eV": 1.591, "atoms_Å": "Hf 0.000 0.000 0.000; F 1.372 1.337 -0.453; F 0.396 -1.781 -0.742; F -1.140 0.504 -1.552; F 0.859 -0.424 1.744; C -1.681 1.134 1.337; C -2.100 -0.225 1.214; H -2.138 1.897 0.713; H -1.205 1.470 2.253; H -2.868 -0.490 0.494; H -1.934 -0.917 2.034"}}], "run_times": ["ωB97X-D3(BJ) relaxations of a neutral species, with its vibrations, and its single points in four functionals and with spin–orbit coupling, and its ions at that structure, its Hartree–Fock orbitals and its dipole in small fields, in PySCF, 2 runs (10 to 11 atoms): 843 to 944 s each on 8 vCPUs (AMD EPYC, Intel Xeon).", "CCSD(T) in a quadruple-zeta basis, in PySCF, 5 runs (11 atoms): 417 to 2,657 s each on 32 vCPUs (AMD EPYC, Intel Xeon).", "search over the ions' shapes, conformers and spins, with the learned potential OrbMol-v2, 4 runs (5 to 11 atoms): 17 to 53 s each on 4 vCPUs (AMD EPYC).", "ωB97X-D3(BJ) relaxations of a cation, with its vibrations, and its single points in four functionals and with spin–orbit coupling, in PySCF, 2 runs (10 to 11 atoms): 731 to 1,135 s each on 8 vCPUs (AMD EPYC).", "ωB97X-D3(BJ) relaxations of an anion, with its vibrations, and its single points in four functionals and with spin–orbit coupling, in PySCF, 2 runs (10 to 11 atoms): 824 to 1,170 s each on 8 vCPUs (AMD EPYC).", "search over shapes, conformers and spins, with the learned potential OrbMol-v2 (10 atoms): 55 s on 4 vCPUs (AMD EPYC).", "CCSD(T) in a quadruple-zeta basis, in PySCF, 11 runs (5 to 10 atoms): 171 to 1,989 s each on 16 vCPUs (AMD EPYC, Intel Xeon).", "ωB97X-D3(BJ) relaxations of a neutral species, with its vibrations, and its single points in four functionals and with spin–orbit coupling, and its ions at that structure, its Hartree–Fock orbitals and its dipole in small fields, in PySCF, 3 runs (1 to 6 atoms): 14 to 573 s each on 4 vCPUs (AMD EPYC).", "CCSD(T) in a quadruple-zeta basis, in PySCF, 5 runs (1 to 6 atoms): 7 to 25 s each on 4 vCPUs (AMD EPYC).", "ωB97X-D3(BJ) relaxations of a cation, with its vibrations, and its single points in four functionals and with spin–orbit coupling, in PySCF, 3 runs (1 to 6 atoms): 10 to 1,082 s each on 4 vCPUs (AMD EPYC).", "ωB97X-D3(BJ) relaxations of an anion, with its vibrations, and its single points in four functionals and with spin–orbit coupling, in PySCF, 2 runs (1 to 5 atoms): 13 to 763 s each on 4 vCPUs (AMD EPYC).", "ωB97X-D3(BJ) relaxations of an anion, in PySCF (6 atoms): 246 s on 4 vCPUs (Intel Xeon)."]}